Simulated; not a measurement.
{"formula": "AcMgOsO6", "space_group": "P312", "property": "Bader charges", "method": {"name": "r²SCAN, with Bader's analysis of the density", "program": "our DFT code", "known_error": "In our tests on over 100 crystals, our DFT code's and VASP's mean charges of an element differed by 0.01 e in the median, and by about 0.3 e at most, in perchlorates, where our DFT code's match a calculation with all the electrons."}, "notes": ["A Bader charge is not an oxidation state: in a salt it's usually smaller, and in an alloy it also counts how the atoms share the space.", "Our own script averages the atoms' charges, and gives any maximum of the density on a bond between two like atoms of a non-metal or metalloid to those atoms.", "The values leave out spin–orbit coupling.", "The remaining notes are on the crystal's structure and ground state.", "The magnetic orders were compared without spin–orbit coupling, which is strong on Os, and can change which is lowest.", "r²SCAN can choose the wrong magnetic order, or give one to a crystal that really has none."], "caution": "The crystal's structure or ground state is in some doubt; see the notes after the results.", "structure": {"cell": {"a": 5.234, "c": 5.278}, "sites": [["Mg", "1a", 0, 0, 0], ["Ac", "1d", "1/3", "2/3", 0.5], ["Os", "1e", "2/3", "1/3", 0], ["O", "6l", 0.357, 0.0562, 0.7961]], "relaxed_in": "r²SCAN", "starting_structure": "a calculated one from the Alexandria database"}, "values": {"mean_charges_e": {"Mg": 1.76, "Ac": 2.42, "Os": 2.79, "O": -1.16}, "mean_basin_volumes_Å3": {"Mg": 4.5, "Ac": 22.6, "Os": 9.4, "O": 14.8}}, "ground_state": {"method": "r²SCAN", "program": "our DFT code", "energy_above_hull_meV_per_atom": 9, "magnetic_order": "antiferromagnetic", "kind_of_order_is_decided_in_this_method": false}, "notes_on_the_results": {"notes": ["The remaining notes are on the crystal's structure and ground state.", "The magnetic order is undecided, since the lowest states are too close to rank with confidence.", "The Os ions lie on a symmetry axis and, by a rough count from the net moment, may have their d level partly filled. Uniform strains that split it led to no clearly lower state, but no run started from a Jahn–Teller distortion that alternates from ion to ion. So r²SCAN could have missed a gap that needs such a distortion, or an order of the orbitals or charges.", "Without a U, the gap in r²SCAN of a compound with moments on an open d shell can be several times too narrow."]}, "run_times": {"this_property": ["Our DFT code, r²SCAN single point with Bader charges (18 atoms, 500 k-points, spin-polarised): 19 s on 16 vCPUs (AMD EPYC)."]}}